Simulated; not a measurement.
{"formula": "HfMnAl5", "space_group": "P4/mmm", "property": "electric field gradients and quadrupole couplings", "method": {"name": "r²SCAN", "program": "dft", "known_error": "In our tests on 74 crystals, none a known magnet or with a U, 83 quadrupole couplings lay typically 10% from the measured ones, but small ones can be far off, and in four salts with nearly degenerate d orbitals Fe's Mössbauer splittings were mostly 1.6 to 3 times too large."}, "notes": ["The gradients are for atoms at rest. Vzz is the tensor's principal value of largest size. A coupling is the size of eQVzz/h, for the isotope's tabulated quadrupole moment Q (Stone, IAEA, INDC(NDS)-0833, 2021). A site's number counts its element's sites in the structure's order.", "Spin–orbit coupling is left out, which can move the gradients at and beside Hf. In our tests it moved some heavy elements' by next to nothing, and Bi's in Bi₂Se₃ by over half.", "The gradients are those of the magnetic state, whose order, uneven filling of the orbitals or slight distortion can give a site a gradient or an asymmetry that the structure's symmetry forbids. Where it makes a site's atoms differ, the largest is given. An NQR line leaves out the hyperfine field of that order, which would split it.", "The remaining notes are on the crystal's structure and ground state.", "r²SCAN can give a metal moments that are too large, or that the real one lacks, and can choose the wrong order."], "caution": "Some of these results are doubtful; see the notes after them.", "values": {"sites": {"Hf": {"Vzz_1e21_V_per_m2": -13.3, "asymmetry": 0.0, "isotope": "177Hf", "quadrupole_coupling_size_MHz": 1085, "highest_NQR_line_MHz": 233}, "Mn": {"Vzz_1e21_V_per_m2": 2.43, "asymmetry": 0.0, "isotope": "55Mn", "quadrupole_coupling_size_MHz": 19.4, "highest_NQR_line_MHz": 5.81}, "Al1": {"Vzz_1e21_V_per_m2": 1.8, "asymmetry": 0.0, "Vzz_axis": "along c", "isotope": "27Al", "quadrupole_coupling_size_MHz": 6.39, "highest_NQR_line_MHz": 1.92}, "Al2": {"Vzz_1e21_V_per_m2": 4.03, "asymmetry": 0.57, "Vzz_axis": "at right angles to c", "isotope": "27Al", "quadrupole_coupling_size_MHz": 14.3, "highest_NQR_line_MHz": 4.05}}}, "structure": {"cell": {"a": 4.18, "c": 6.639}, "sites": [["Hf", "1a", 0, 0, 0], ["Mn", "1b", 0, 0, 0.5], ["Al", "1c", 0.5, 0.5, 0], ["Al", "4i", 0, 0.5, 0.3017]], "relaxed_in": "r²SCAN", "starting_structure": "a calculated one from the Alexandria database"}, "ground_state": {"method": "r²SCAN", "program": "dft", "energy_above_hull_meV_per_atom": 66, "magnetic_order": "antiferromagnetic"}, "notes_on_the_results": {"notes": ["By Löwdin's projections, Al1's p orbital along the axis of Vzz holds 0.66 electrons, and the two across it 0.76 each on average; Al2's p orbital along the axis of Vzz holds 0.59 electrons, and the two across it 0.81 each on average. These counts move charge from anions to cations, so they compare only between sites with like neighbours, and to about 0.03 electron. In our tests such counts followed large changes of a gradient, but not always those of about 10%.", "At Hf and Mn, a coarser mesh of k-points may change the gradient by up to a quarter, or by 0.04 × 10²¹ V/m² where it is small."]}, "run_times": {"this_property": ["r²SCAN single point with electric field gradients, 2 runs (14 atoms, spin-polarised): 22 s (392 k-points) and 38 s (864 k-points) on 16 vCPUs (Intel Xeon).", "r²SCAN single point (14 atoms, 392 k-points, spin-polarised): 30 s on 16 vCPUs (Intel Xeon).", "Together these used 24 vCPU-minutes."]}}